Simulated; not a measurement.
{"formula": "HfPd", "space_group": "Cmcm", "property": "plasma frequency and Fermi velocity", "method": {"name": "r²SCAN", "program": "The DFT code and BoltzTraP2 26.3.1", "known_error": "In our tests on 28 metals, its plasma frequencies missed the measured ones by 13% in the median and were mostly too high, most of all in the magnets Fe and FeSn, at 1.7 and 2.6 times the measured."}, "notes": ["BoltzTraP2 interpolated the bands from 1197 irreducible k-points. The sums over the Fermi surface are at 300 K, without spin–orbit coupling. The plasma frequency is Drude's, unscreened. All electrons are taken to have one mean free path λ, which isn't calculated. Correlations that make electrons heavier are left out."], "values": {"plasma_frequency_eV": 3.63, "rms_fermi_velocity_1e5_m_per_s": 4.07, "resistivity_times_mean_free_path_1e-16_ohm_m2": 16.8, "lowest_plasma_frequency_eV": 3.44, "highest_plasma_frequency_eV": 3.88, "resistivity_times_mean_free_path_along_best_axis_1e-16_ohm_m2": 14.8, "resistivity_times_mean_free_path_along_worst_axis_1e-16_ohm_m2": 18.7}, "structure": {"cell": {"a": 3.299, "b": 10.302, "c": 4.349}, "sites": [["Hf", "4c", 0, 0.142, 0.25], ["Pd", "4c", 0, 0.4108, 0.25]], "relaxed_in": "r²SCAN", "starting_structure": "a calculated one from the Materials Project"}, "ground_state": {"method": "r²SCAN", "program": "dft", "energy_above_hull_meV_per_atom": 0, "magnetic_order": "none"}, "notes_on_the_results": {"notes": ["The plasma frequency is 3.88 eV along a, 3.55 along c and 3.44 along b, with a root mean square of 3.63. On their own k-mesh, these sums have 0.56 states per eV and atom at the Fermi level.", "The resistivity times λ is 14.8 × 10⁻¹⁶ Ω m² along a, 17.3 along b and 18.7 along c, with a harmonic mean of 16.8."]}, "run_times": {"this_property": ["r²SCAN single point with band energies, 4 runs (4 atoms, 576 k-points): from 14 s (bands at 192 k-points) to 24 s (bands at 478 k-points) on 4 vCPUs (AMD EPYC), summing to 75 s.", "r²SCAN single point with band energies (4 atoms, 576 k-points, bands at 1,197 k-points): 12 s on 16 vCPUs (AMD EPYC).", "BoltzTraP2, band interpolation and Boltzmann transport, 3 runs (4 atoms, 4 bands): from 4 s (192 irreducible k-points) to 11 s (1,197 irreducible k-points) on 4 vCPUs (AMD EPYC), summing to 20 s.", "Together these used 9.5 vCPU-minutes."]}}